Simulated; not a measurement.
{"formula": "Sr3Bi2F", "space_group": "Pnma", "property": "electric field gradients and quadrupole couplings", "method": {"name": "r²SCAN+rVV10", "program": "dft", "known_error": "In our tests on 74 crystals, 83 quadrupole couplings of various elements lay typically 10% from the measured ones, and within 25% four times in five, though small ones can be far off."}, "notes": ["The gradients are for atoms at rest. Vzz is the tensor's principal value of largest size. A coupling is the size of eQVzz/h, for the isotope's tabulated quadrupole moment Q (Stone, IAEA, INDC(NDS)-0833, 2021, and for Bi arXiv:2503.19488). A site's number counts its element's sites in the structure's order. The gradients are calculated with harder PAW data than usual, which can change the gradients at elements other than Bi by about a tenth.", "Spin–orbit coupling is left out, which can move the gradients at and beside Bi. In our tests it moved some heavy elements' by next to nothing, and Bi's in Bi₂Se₃ by over half."], "caution": "Some of these results are doubtful; see the notes after them.", "values": {"sites": {"Sr1": {"Vzz_1e21_V_per_m2": -3.0, "asymmetry": 0.31, "isotope": "87Sr", "quadrupole_coupling_size_MHz": 22.1, "highest_NQR_line_MHz": 3.66}, "Sr2": {"Vzz_1e21_V_per_m2": -2.85, "asymmetry": 0.19, "isotope": "87Sr", "quadrupole_coupling_size_MHz": 21.0, "highest_NQR_line_MHz": 3.49}, "Sr3": {"Vzz_1e21_V_per_m2": -2.82, "asymmetry": 0.63, "isotope": "87Sr", "quadrupole_coupling_size_MHz": 20.8, "highest_NQR_line_MHz": 3.35}, "Bi1": {"Vzz_1e21_V_per_m2": 81.2, "asymmetry": 0.21, "Vzz_axis": "along b", "isotope": "209Bi", "quadrupole_coupling_size_MHz": 829, "highest_NQR_line_MHz": 138}, "Bi2": {"Vzz_1e21_V_per_m2": 53.0, "asymmetry": 0.27, "Vzz_axis": "along b", "isotope": "209Bi", "quadrupole_coupling_size_MHz": 541, "highest_NQR_line_MHz": 89.6}, "F": {"Vzz_1e21_V_per_m2": -0.23, "asymmetry": 0.73}}}, "structure": {"cell": {"a": 9.782, "b": 4.237, "c": 18.837}, "sites": [["Sr", "4c", 0.0228, 0.25, 0.1049], ["Sr", "4c", 0.1225, 0.25, 0.5802], ["Sr", "4c", 0.3127, 0.25, 0.7726], ["Bi", "4c", 0.2473, 0.25, 0.9546], ["Bi", "4c", 0.4259, 0.25, 0.219], ["F", "4c", 0.3589, 0.25, 0.6356]], "relaxed_in": "r²SCAN+rVV10", "starting_structure": "a calculated one from the Alexandria database"}, "ground_state": {"method": "r²SCAN+rVV10", "program": "dft", "energy_above_hull_meV_per_atom": 47, "magnetic_order": "none"}, "notes_on_the_results": {"notes": ["By Löwdin's projections, Bi1's p orbital along the axis of Vzz holds 1.05 electrons, and the two across it 1.41 each on average; Bi2's p orbital along the axis of Vzz holds 1.15 electrons, and the two across it 1.38 each on average. These counts move charge from anions to cations, so they compare only between sites with like neighbours, and to about 0.03 electron. In our tests such counts followed large changes of a gradient, but not always those of about 10%.", "At Sr1, Sr2, Sr3 and F, a coarser mesh of k-points may change the gradient by up to a quarter, or by 0.04 × 10²¹ V/m² where it is small.", "The remaining notes are on the crystal's structure and ground state.", "Spin–orbit coupling takes the ground state's density of states at the Fermi level from 0.21 to 0.25 per eV per atom."]}, "run_times": {"this_property": ["r²SCAN+rVV10 single point with electric field gradients, 2 runs (24 atoms, 800 eV cutoff): 2.5 min (128 k-points) and 5.9 min (270 k-points) on 16 vCPUs (Intel Xeon).", "r²SCAN+rVV10 single point (24 atoms, 128 k-points): 1.9 min on 16 vCPUs (Intel Xeon).", "Together these used 2.8 vCPU-hours."]}}